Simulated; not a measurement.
{"formula": "K2NpO2Br4", "space_group": "C2/m", "property": "relaxed structure and formation energy", "method": {"name": "r²SCAN+rVV10", "program": "dft", "known_error": "On compounds of Pa to Cm in our tests, with or without rVV10, it missed over 50 measured formation enthalpies by 0.07 to 0.08 eV per atom and 147 volumes by 2.2% on average."}, "notes": ["The values with spin–orbit coupling rest on a further run, with no atom moved and the spins started along c. All the others leave it out. With Pa to Cm we haven't tested the coupling's effect on the formation energy against measurement, and it can differ much between functionals and between programs.", "The hull is built from a list of measured and predicted phases of these elements, in the same method. Most of those were relaxed by a learned potential and then loosely by DFT, which in a few left the potential's cell as it was.", "In our tests the cohesive energies of Th to Cm missed by up to 1 eV per atom.", "The formation energy is relative to bcc K, α-Np, O₂ molecules and solid Br₂.", "Our list of phases has no other structure of this formula, so none was compared.", "A partly filled 5f shell has several states in r²SCAN, and a calculation can end in one that is up to 0.1 eV per atom above the lowest, with another gap and another ranking of the magnetic orders.", "The moments on neptunium are the spins alone, without the orbital moment, which opposes the spin and is usually as large or larger. The real moments on neptunium, and their order, may be quite different, or they may vanish.", "Neptunium has no stable isotope, so this crystal is radioactive.", "Its gap is called direct or indirect in the zone of the magnetic cell, which is twice as large as the crystal's primitive cell and folds its bands. r²SCAN puts the filled 5f levels of neptunium too high and the empty ones too low, so the real gap may be much wider than r²SCAN's, as it was by 1.5 to 2 eV in our tests of three dioxides.", "With spin–orbit coupling a gap in r²SCAN+rVV10 is usually too narrow, so it needn't be nearer the real one than the gap without.", "r²SCAN+rVV10 can choose the wrong magnetic order, or give one to a crystal that really has none."], "structure": {"cell": {"a": 11.541, "b": 7.76, "c": 5.599, "beta": 90.07}, "sites": [["K", "4i", 0.3509, 0, 0.7457], ["Np", "2a", 0, 0, 0], ["O", "4i", 0.1114, 0, 0.2117], ["Br", "8j", 0.1188, 0.2616, 0.7527]], "relaxed_in": "r²SCAN+rVV10", "before_relaxation": {"source": "a calculated one, made by putting other elements into a structure from the Materials Project or the Crystallography Open Database and relaxing it with the learned potential PET-OMat", "space_group": "C2/m", "cell": {"a": 12.071, "b": 7.906, "c": 5.847, "beta": 95.67}, "sites": [["K", "4i", 0.3398, 0, 0.7134], ["Np", "2a", 0, 0, 0], ["O", "4i", 0.1102, 0, 0.227], ["Br", "8j", 0.1116, 0.2593, 0.7801]]}}, "values": {"formation_energy_eV_per_atom": -2.113, "energy_above_hull_meV_per_atom": 22, "cohesive_energy_eV_per_atom": 4.16, "band_gap_eV": 1.28, "gap_is_direct": true, "least_direct_gap_eV": 1.28, "density_g_per_cm3": 4.42, "volume_Å3_per_atom": 27.86, "magnetic_order": "antiferromagnetic", "kind_of_order_is_decided_in_this_method": true, "net_moment_μB_per_formula_unit": 0.0, "formation_energy_with_spin_orbit_eV_per_atom": -2.121, "band_gap_with_spin_orbit_eV": 0.92, "dimensions_of_bonding": 3, "is_polar": false, "nearest_neighbours_Å": {"Np–O": 1.75, "Np–Br": 2.81, "K–Br": 3.36}, "neighbours": {"K": "8 Br at 3.36 to 3.60 Å [KBr₈ cube]", "Np": "2 O at 1.75 Å (180° apart) and 4 Br at 2.81 Å [NpO₂Br₄ octahedron, uneven bonds]", "O": "1 Np at 1.75 Å", "Br": "1 Np at 2.81 Å and 4 K at 3.36 to 3.60 Å"}, "shortest_distances_of_other_pairs_Å": {"K–O": 3.8}, "lowest_mixture_of_other_formulas": [{"formula": "KBr3", "space_group": "Pnma", "share_of_atoms": 0.444, "formation_energy_eV_per_atom": -1.036, "structure_is_by_analogy": true}, {"formula": "NpO2", "space_group": "Fm-3m", "share_of_atoms": 0.333, "formation_energy_eV_per_atom": -3.705, "structure_is_from": "the Materials Project"}, {"formula": "KBr", "space_group": "Fm-3m", "share_of_atoms": 0.222, "formation_energy_eV_per_atom": -1.979, "structure_is_from": "the Materials Project"}], "energy_above_that_mixture_meV_per_atom": 22}, "notes_on_the_results": {"notes": ["DFT reaches this structure both by itself and after a learned potential has taken the relaxation's first steps. No distortion of lower symmetry was looked for, except any that an order of spins or orbitals brings, so the crystal may be unstable against one.", "The lowest orders that were compared lie within 1 meV per magnetic atom of each other, so in this method the crystal would order only below about 10 K, if at all, unless other pairs of spins couple more strongly."]}, "run_times": {"relaxation_and_ground_state": ["The learned potential PET-OMat, first guess at the structure, which DFT may not use (9 atoms): 11 s on 4 vCPUs (AMD EPYC).", "r²SCAN+rVV10 single point, 9 runs: from 13 s (9 atoms, 32 k-points, light settings) to 42 s (9 atoms, 48 k-points, spin-polarised, light settings) on 4 vCPUs, summing to 4.3 min.", "r²SCAN+rVV10 single point, 27 runs (spin-polarised): from 8 s (9 atoms, 144 k-points, light settings) to 51 s (18 atoms, 72 k-points, light settings) on 16 vCPUs, summing to 11 min.", "r²SCAN+rVV10 relaxation, 5 runs (spin-polarised): from 24 s (9 atoms, 24 k-points, 5 steps) to 2.0 min (18 atoms, 24 k-points, 10 steps) on 16 vCPUs, summing to 4.4 min.", "r²SCAN+rVV10 single point with band energies, 3 runs (18 atoms, spin-polarised): from 27 s (12 k-points, bands at 10 k-points) to 73 s (120 k-points, bands at 24 k-points) on 16 vCPUs, summing to 2.8 min.", "r²SCAN+rVV10+SOC single point with band energies, 2 runs (18 atoms, 12 k-points): 2.2 min (bands at 10 k-points) and 21 min (with a search for the band edges over many further k-points) on 16 vCPUs.", "Together these used 11 vCPU-hours."]}}